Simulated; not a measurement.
{"formula": "La2Rh5Zn2In", "space_group": "P4/mbm", "property": "optical response and colour of a metal", "method": {"name": "r²SCAN", "program": "dft", "known_error": "In our tests on 21 metals, its reflectance near 633 nm missed the measured one by 4 percentage points in the median, but by 19 to 28 in copper, TiN and AuAl₂, and in an earlier test by 38 in VN."}, "notes": ["The spectrum is that of independent particles, without local fields or spin–orbit coupling. The free electrons' damping isn't calculated, but taken as 0.1 eV. The transitions between bands are smeared by 0.1 eV, and their lifetimes, which would smooth peaks and dips, are left out.", "A reflectance is a flat surface's at normal incidence, and the colour is that of its mirror reflection in daylight. They and ε are means over polarisations. The film is free-standing and has that mean ε, and the sunlight is AM1.5G. The sphere is far smaller than the wavelength, and a value for a range is a mean over photon energy. The dip is the lowest clear local minimum from 390 to 750 nm, and its place is only rough.", "r²SCAN misplaces the f levels of La, so the transitions from or to them are unreliable.", "The lowest plasmon is taken as the first energy at which ε₁ rises through zero with an ε₂ under 2, or under 5 if that zero is sharp. The strongest peak of energy loss can lie far higher. Over 8 eV ε₁ often grazes zero, so the plasmon can be many eV wide, and another zero could have counted. Its energy hasn't been tested against measurement."], "values": {"unscreened_plasma_energy_of_free_electrons_eV": 3.75, "least_unscreened_plasma_energy_over_polarisations_eV": 2.56, "polarisation_of_plasmon_and_onset": "along c", "lowest_plasmon_eV": 11.41, "interband_onset_eV": null, "reflectance_percent": {"450 nm": 43, "550 nm": 51, "633 nm": 53, "650 nm": 54}, "permittivity_at_633_nm": {"ε1": -1.2, "ε2": 17}, "dip_in_reflectance": {"wavelength_nm": 440, "reflectance_percent": 42}, "interband_ε2": {"0.5 eV": 64, "0.75 eV": 35, "1 eV": 22, "1.25 eV": 24, "1.5 eV": 25, "2 eV": 17, "3 eV": 14, "5 eV": 9.1}, "plasmonic_quality_−ε1/ε2_at_633_nm": 0.07, "colour_CIELAB": {"L*": 76, "a*": 0, "b*": 7, "C*": 7}, "sunlight_absorbed_by_an_opaque_piece_percent": 44, "daylight_through_a_10_nm_film_percent": 29, "width_of_hyperbolic_range_eV": 0.0, "absorption_of_a_small_sphere_in_water_um2_per_um3": {"400 to 700 nm": 16, "700 to 1350 nm": 5.6}, "mean_interband_ε2_from_800_to_2500_nm": 31}, "structure": {"cell": {"a": 9.818, "c": 3.695}, "sites": [["La", "4g", 0.1767, 0.6767, 0], ["Rh", "2c", 0, 0.5, 0.5], ["Rh", "8j", 0.0672, 0.2092, 0.5], ["Zn", "4g", 0.379, 0.879, 0], ["In", "2a", 0, 0, 0]], "relaxed_in": "r²SCAN", "starting_structure": "a calculated one from the Alexandria database"}, "ground_state": {"method": "r²SCAN", "program": "dft", "energy_above_hull_meV_per_atom": 52, "magnetic_order": "none"}, "notes_on_the_results": {"notes": ["The free electrons' plasma energy is 3.75 eV (2.6 across c and 5.4 along c). The plasmon is given for light polarised along c, where the crystal conducts best. That polarisation's ε₁ first rises through zero at 1.23 eV, but with an ε₂ of 27 that is too damped to count as a plasmon. The lowest zero that is sharp, or has little loss, is the plasmon at 11.41 eV.", "For light polarised along c, the ε₂ of the transitions between bands is already over 1 at 0.3 eV, the lowest energy that is looked at, so no onset is given. A clear window, in which it stays under 1 just above the plasmon, is looked for only where the plasmon lies under 5 eV.", "At 633 nm, by axis, ε is 0.18 + 17i across c and −4.1 + 19i along c. Depending on the polarisation, it reflects 51% across c and 57% along c, a contrast of 7 points by the unrounded values.", "The absorption of a small sphere of it in water has no strong, clear peak between 0.5 and 5 eV, but rises to 59 μm² per μm³ by 5 eV. The sphere's plasmon needs ε₁ near −3.5 and a small ε₂.", "From 1.94 eV to 2.92 eV, ε₁ is negative for one polarisation and positive for another, and that is the widest of several such stretches. But to count as hyperbolic it has to be larger in size than ε₂ in both, and no such range is 0.05 eV wide. Within that stretch it comes nearest at 2.51 eV, where ε is 2.6 + 13i across c and −2.5 + 12i along c."]}, "run_times": {"this_property": ["r²SCAN single point with independent-particle optics (20 atoms, 192 k-points, 96-point k-mesh for the optics, 353 bands, k·p interpolation between the k-points): 8.2 min on 4 vCPUs (Intel Xeon)."]}}